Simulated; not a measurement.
{"formula": "YAu6Zn6", "space_group": "P6/mmm", "property": "relaxed structure and formation energy", "method": {"name": "r²SCAN", "program": "dft", "known_error": "On alloys and other crystals with few anions or none in our tests, it missed measured formation enthalpies by 0.05 eV per atom and volumes by 1.5% on average. Its competing phases and elements may have used any of our builds. Put on one zero, their energies agreed within 0.13 meV per atom in nine of ten, but about one magnetic run in fifty ended in another state."}, "notes": ["A learned potential took the relaxation's first steps, and DFT finished it. No distortion of lower symmetry was looked for, except any that an order of spins or orbitals brings, so the crystal may be unstable against one.", "The values with spin–orbit coupling rest on a further run, with no atom moved. All the others leave it out.", "The hull is built from a list of measured and predicted phases of these elements, in the same method. Most of those were relaxed by a learned potential and then loosely by DFT, which in a few left the potential's cell as it was.", "In our tests the cohesive energies of 22 transition metals missed by 0.4 eV per atom on average, and a compound carries its elements' errors in proportion.", "The states at the Fermi level are averaged over about 0.1 eV.", "A label such as Au1 counts that element's sites, in the structure's order.", "The formation energy is relative to hcp Y (ferromagnetic in r²SCAN, unlike the real metal; the moments lower that metal by about 40 meV per Y atom), fcc Au and hcp Zn.", "Our list of phases has no other structure of this formula, so none was compared."], "structure": {"cell": {"a": 5.299, "c": 8.908}, "sites": [["Y", "1a", 0, 0, 0], ["Au", "2c", "1/3", "2/3", 0], ["Au", "2d", "1/3", "2/3", 0.5], ["Au", "2e", 0, 0, 0.3352], ["Zn", "6i", 0.5, 0, 0.2511]], "relaxed_in": "r²SCAN", "before_relaxation": {"source": "a calculated one from the Alexandria database", "space_group": "P6/mmm", "cell": {"a": 5.332, "c": 9.09}, "sites": [["Y", "1a", 0, 0, 0], ["Au", "2c", "1/3", "2/3", 0], ["Au", "2d", "1/3", "2/3", 0.5], ["Au", "2e", 0, 0, 0.3354], ["Zn", "6i", 0.5, 0, 0.2509]]}}, "values": {"formation_energy_eV_per_atom": -0.41, "energy_above_hull_meV_per_atom": 0, "cohesive_energy_eV_per_atom": 2.99, "band_gap_eV": 0.0, "states_at_fermi_level_per_eV_per_atom": 0.24, "unenhanced_sommerfeld_coefficient_mJ_per_K2_per_mol_of_atoms": 0.56, "density_g_per_cm3": 12.75, "volume_Å3_per_atom": 16.66, "magnetic_order": "none", "formation_energy_with_spin_orbit_eV_per_atom": -0.418, "band_gap_with_spin_orbit_eV": 0.0, "states_at_fermi_level_with_spin_orbit_per_eV_per_atom": 0.25, "dimensions_of_bonding": 3, "is_polar": false, "nearest_neighbours_Å": {"Zn–Zn": 2.65, "Au–Zn": 2.69, "Y–Au": 2.99}, "neighbours": {"Y": "8 Au (2 at 2.99 and 6 at 3.06 Å) and 12 Zn at 3.47 Å", "Au1": "6 Zn at 2.71 Å, 3 Y at 3.06 Å and 3 Au at 3.06 Å", "Au2": "6 Zn at 2.69 Å and 9 Au (3 at 3.06 and 6 at 3.39 Å)", "Au3": "6 Zn at 2.75 Å, 7 Au (1 at 2.94 and 6 at 3.39 Å) and 1 Y at 2.99 Å", "Zn": "4 Zn at 2.65 Å, 6 Au (2 at 2.69, 2 at 2.71 and 2 at 2.75 Å) and 2 Y at 3.47 Å [distorted icosahedron]"}, "lowest_mixture_of_other_formulas": [{"formula": "YAu4Zn2", "space_group": "I4/mmm", "share_of_atoms": 0.538, "formation_energy_eV_per_atom": -0.548, "structure_is_by_analogy": true}, {"formula": "Au2Zn3", "space_group": "Cmcm", "share_of_atoms": 0.256, "formation_energy_eV_per_atom": -0.211, "structure_is_from": "Alexandria"}, {"formula": "AuZn3", "space_group": "Pm-3n", "share_of_atoms": 0.205, "formation_energy_eV_per_atom": -0.18, "structure_is_from": "the Materials Project"}], "energy_above_that_mixture_meV_per_atom": -24}, "notes_on_the_results": {"notes": ["The relaxed crystal is itself among the listed phases, one from Alexandria.", "No lower state came from starting with parallel spins."]}, "run_times": {"relaxation_and_ground_state": ["The learned potential PET-MAD, first guess at the structure, which DFT may not use (13 atoms): 12 s on 4 vCPUs (AMD EPYC).", "r²SCAN single point, 5 runs (13 atoms): from 11 s (196 k-points, light settings) to 25 s (600 k-points) on 4 vCPUs (AMD EPYC), summing to 88 s.", "r²SCAN relaxation, 2 runs (13 atoms, 5 steps): 10 s (245 k-points) and 16 s (600 k-points) on 16 vCPUs (AMD EPYC).", "r²SCAN single point with band energies (13 atoms, 320 k-points, bands at 112 k-points): 18 s on 16 vCPUs (AMD EPYC).", "r²SCAN single point with density of states (13 atoms, 144 k-points, 1,152-point k-mesh for the density of states): 11 s on 16 vCPUs (AMD EPYC).", "r²SCAN+SOC single point with density of states (13 atoms, 144 k-points, 1,152-point k-mesh for the density of states): 25 s on 16 vCPUs (AMD EPYC).", "Together these used 28 vCPU-minutes."]}}